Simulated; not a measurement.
{"formula": "Na4NiRhO6", "space_group": "C2", "property": "magnetic ordering temperature, exchange couplings and magnons", "method": {"name": "r²SCAN linear response, with a classical Monte Carlo", "program": "The DFT code and UppASD 6.0.2"}, "notes": ["The spins are turned slightly, with all the electrons free to relax, and the energy is mapped on E = −Σ J e·e over pairs of unit vectors, so a positive J favours parallel spins.", "The response leaves out the U with which the crystal was relaxed.", "The Curie–Weiss temperature is much rougher than an ordering temperature, and can have the wrong sign where couplings compete.", "A coupling's neighbours are the number of such pairs that an atom of its first site has, on average.", "An element's sites are numbered as they come in the structure.", "The remaining notes are on the crystal's structure and ground state.", "r²SCAN+U can choose the wrong magnetic order, or give one to a crystal that really has none."], "caution": "Some of these results are doubtful; see the notes after them.", "values": {"curie_temperature_K": 58, "mean_field_temperature_K": 181, "curie_weiss_temperature_K": -191, "model_keeps_the_order": true, "magnon_bandwidth_meV": 94, "spin_wave_stiffness_meV_Å2": 63, "exchange_stiffness_pJ_per_m": 0.19, "mean_spins_with_what_they_induce_μB": {"Ni": 0.92, "Rh": 1.92}, "chief_couplings": [{"pair": "Ni–Rh", "distance_Å": 3.07, "neighbours": 2, "spins": "opposed", "J_meV": -20.9}, {"pair": "Ni–Rh", "distance_Å": 3.07, "neighbours": 1, "spins": "opposed", "J_meV": -10.5}, {"pair": "Ni–Ni", "distance_Å": 5.31, "neighbours": 2, "spins": "parallel", "J_meV": -1.9}, {"pair": "Ni–Ni", "distance_Å": 5.31, "neighbours": 2, "spins": "parallel", "J_meV": -0.8}, {"pair": "Rh–Rh", "distance_Å": 5.31, "neighbours": 2, "spins": "parallel", "J_meV": -2.1}, {"pair": "Rh–Rh", "distance_Å": 5.31, "neighbours": 2, "spins": "parallel", "J_meV": -0.6}, {"pair": "Rh–Rh", "distance_Å": 5.35, "neighbours": 2, "spins": "parallel", "J_meV": -1.0}, {"pair": "Rh–Rh", "distance_Å": 6.33, "neighbours": 2, "spins": "parallel", "J_meV": -0.47}]}, "structure": {"cell": {"a": 5.349, "b": 9.171, "c": 5.584, "beta": 109.24}, "sites": [["Na", "2a", 0, 0, 0], ["Na", "2a", 0, 0.317, 0], ["Na", "2a", 0, 0.661, 0], ["Na", "2b", 0, 0.1575, 0.5], ["Ni", "2b", 0, 0.825, 0.5], ["Rh", "2b", 0, 0.489, 0.5], ["O", "4c", 0.1998, 0.656, 0.7058], ["O", "4c", 0.2556, 0.8466, 0.2929], ["O", "4c", 0.256, 0.9744, 0.7052]], "relaxed_in": "r²SCAN+U (U = 2.4 eV on Ni)", "starting_structure": "a guess, made by putting other elements into another crystal's structure, and relaxing or resizing it with learned potentials"}, "ground_state": {"method": "r²SCAN+U", "program": "dft", "energy_above_hull_meV_per_atom": 26, "magnetic_order": "ferrimagnetic"}, "notes_on_the_results": {"notes": ["In this calculation it is an insulator, with a gap of 0.28 eV. That is judged on a k-mesh, between whose points so narrow a gap may close. The moments on O1 (0.21 μB), O2 (0.23 μB) and O3 (0.11 μB) count as induced, and not as spins. Induced moments are by Hirshfeld's partitioning.", "All of one atom's couplings add up to: Ni +47.1, Rh +46.7 meV. In such a sum each counts as positive where it favours this order. The model fades them out between 7 and 14 Å, and each sum is of the faded ones, though the chief couplings are given whole. Pairs that the crystal's symmetry relates have different couplings in this order, which no Heisenberg model on a rigid lattice would give. One cause may be that the order strains the cell, so that the pairs' lengths differ from those listed by up to 0.04 Å. The couplings are therefore averaged for all but the magnons, and then add up to: Ni +47.1, Rh +46.7 meV. In the model, parallel spins lie 54 meV per spin above this order, with the structure held.", "In the model this order is stable against every small turn, so no spiral, canting or other order lies lower.", "In one direction its order has next to no stiffness, since its layers or chains are hardly coupled or since couplings cancel, and a lone layer or chain of such spins never quite orders. So the Monte Carlo's figure is only an estimate: the temperature at which the order spreads across the finite sample that was simulated, or across one of its layers. Whether and where the real crystal orders would depend on its anisotropy and on quantum fluctuations, which are left out. In a ferrimagnet the Curie–Weiss temperature describes only the susceptibility far above the transition, and says little about the transition itself.", "The magnons are from linear spin-wave theory without anisotropy. Their stiffness is the geometric mean of three principal values that run from 2.1 to 400 meV Å².", "The response is on a k-mesh of 108 points, with a smearing of 0.05 eV.", "Moments on 4d and 5d elements, here Rh, often shrink when they're turned far, which this model leaves out.", "With the same couplings, quantum spins that all had one S would have mean-field and Curie–Weiss temperatures (S + 1)/S times as large as these classical ones. But the model's moments differ in size, and if the real spins do too, no such factor holds.", "For Cr, Mn, Fe and Ni, r²SCAN's couplings are usually too strong (judging by Alaei et al., arXiv:2504.15764). Classical spins order too low, which partly hides that in the temperature.", "The remaining notes are on the crystal's structure and ground state.", "A distortion to a lower symmetry strains the crystal by up to 1.1% and shifts atoms by up to 0.06 Å, which is averaged out in the structure that is given.", "The crystal has moments on Rh, which has no U, and in our tests on such compounds the gap in r²SCAN+U was typically a third of HSE06's.", "The ground state leaves out spin–orbit coupling, which is strong on Rh, and can change or remove the moments, and with them the order and any gap."]}, "run_times": {"this_property": ["r²SCAN single point (24 atoms, 60 k-points, spin-polarised, light settings): 41 s on 16 vCPUs (Intel Xeon).", "r²SCAN single point with exchange couplings (24 atoms, 108 k-points, spin-polarised): 6.8 min on 16 vCPUs (Intel Xeon).", "UppASD, classical Heisenberg Monte Carlo temperature scan with the model's ground state and spin waves (4 spins and 366 couplings per cell, supercells of some thousands of spins): 4.0 min on 2 vCPUs (AMD EPYC).", "Together these used 2.1 vCPU-hours."]}}